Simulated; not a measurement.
{"material": "amorphous SiO₂/largely crystalline HfO₂ with an oxide layer of 50% Ta and 50% V", "family": "dipole layers between amorphous silica and largely crystalline hafnia", "design": {"dopant": "Ta", "codopant": "V", "share": 50}, "added_cations_1e14_per_cm2": {"Ta": 3.63, "V": 3.63}, "method": "Learned potentials made this structure. NEP89 quenched the two films, and PET-MAD relaxed them, and then, with every mass set to 25 u, melted the middle of the stack at 5000 K, held it at 3200 K for 4.5 ps, cooled it to 1400 K in 9 ps and then to 100 K, and relaxed it. r²SCAN at 500 eV (PAW, Γ point, dipole correction) then relaxed it for up to 12 steps, towards 0.12 eV/Å. Atoms tagged 0 stayed where the potentials put them, and those tagged 2 moved as one body. The undoped stacks' and crystalline oxides' values were calculated beforehand in the DFT code, with the same PAW files. A threshold shift is the vacuum step of a blank, which is the same stack with a layer of HfO₂, less this stack's.", "check_against_measurements": "This method missed its check: for six elements, differences between mean shifts were 0.32 V off, where 0.25 was allowed and predicting no change gives 0.44. That supports a large change's direction, and not its size. The other quantities are unchecked. No measured shift was compared for V.", "limits": "There is no silicon channel, gate metal or fixed charge, and the layer was put at the interface by hand. The potentials have no explicit long-range electrostatics. PET-MAD's energies favour large dipoles more than r²SCAN's do, so it probably exaggerates differences between layers. The slab's free faces can set its gap. The melt's height is fixed by an assumed volume for each oxide, which the added thickness mostly repeats.", "note": "This is one small glass. Its step scatters from glass to glass by 0.6 to 1.2 V, depending on the layer, so only the mean of many is a prediction. A state's shares are as the DFT code divides it among the atoms, and another division would give other shares.", "zero_of_the_shifts": "The blank only adds HfO₂ to HfO₂, which should shift nothing, yet its vacuum step lies 0.26 ± 0.05 V from that of the stack with no layer, for an unknown cause. So the zero of these shifts is unsure by about that much, and those from the blank were mostly more negative than the measured ones.", "threshold_shift_of_all_cells_V": {"mean": -0.324, "standard_error": 0.056, "cells": 124, "mean_from_the_stack_with_no_layer": -0.07}, "r2SCAN": {"vacuum_step_hafnia_less_silica_eV": -1.016, "slab_gap_eV": 2.438, "highest_filled_state_shares": {"Si": 0.0, "O": 0.94, "Hf": 0.05, "Ta": 0.0, "V": 0.01}, "lowest_empty_state_shares": {"Si": 0.0, "O": 0.28, "Hf": 0.02, "Ta": 0.02, "V": 0.68}, "threshold_shift_V": -0.836, "largest_force_left_eV_per_angstrom": 0.119, "dopants": {"Ta": {"effective_coordination_number": 4.87, "oxygen_bond_angstrom": 1.924, "share_of_its_oxygens_on_Si": 0.15, "share_of_its_oxygens_on_Hf": 0.5}, "V": {"effective_coordination_number": 3.81, "oxygen_bond_angstrom": 1.718, "share_of_its_oxygens_on_Si": 0.06, "share_of_its_oxygens_on_Hf": 0.44}}, "Si_O_Si_bridges": 46, "oxygens_on_one_Si": 4, "O_O_bonds": 0}, "structure_from_the_learned_potentials": {"cell_angstrom": [10.5, 10.5, 30.0], "elements": "Si Si Si O O O O O Si O O O O O O O O O Si O Si O O O Si O O O O O Si O Si O O Si Si O Si Si Si O O O Si O O O Si O O Si O Si Si O O O O O O O O Si O O O Si Si O Si Si Hf O O Hf Hf O Hf O O O O O O Hf O Hf O Hf Hf O O Hf Hf O O O O Hf O O Hf O O O O Hf Hf Hf O Hf O O O O O Hf O O O O O Hf O Hf Hf O Hf O O O Hf O Hf O O O O O Hf O O O Ta O O O O O O O V V O Ta Ta O O O O V O O O V O O O Ta O O", "tags": "1010001100100101101101001010101101011000111101100110110100011001010110001221222122211212222212121222111211211122111121211121212211112222212111211111111111111111111111111111", "positions_angstrom": [[4.809, 8.496, 11.29], [5.356, 6.507, 5.926], [5.455, 1.748, 9.274], [4.18, 5.397, 5.764], [1.628, 4.806, 5.693], [1.114, 8.47, 7.86], [4.501, 2.592, 10.295], [4.374, 4.217, 12.344], [8.049, 5.33, 6.137], [6.78, 2.412, 8.59], [0.002, 1.899, 12.696], [6.089, 2.103, 6.073], [2.906, 4.525, 7.989], [2.805, 2.076, 12.421], [0.042, 10.028, 6.061], [8.638, 3.127, 11.415], [1.494, 4.209, 12.815], [6.75, 5.894, 5.332], [3.217, 5.533, 9.25], [5.797, 9.475, 12.149], [1.043, 8.726, 6.267], [5.461, 8.138, 9.843], [2.514, 9.02, 5.708], [9.442, 9.755, 8.394], [0.499, 1.628, 9.584], [4.476, 9.098, 7.612], [3.424, 9.328, 11.021], [7.927, 3.803, 6.646], [1.432, 9.98, 12.56], [8.487, 1.21, 6.842], [9.625, 4.093, 10.573], [1.836, 0.887, 10.175], [0.017, 8.71, 9.017], [10.212, 5.324, 11.428], [3.513, 2.834, 6.052], [1.423, 2.622, 13.121], [9.174, 1.624, 11.763], [0.571, 7.324, 5.607], [4.574, 1.642, 6.425], [4.758, 7.742, 8.446], [4.255, 2.641, 11.912], [9.739, 0.962, 10.392], [6.101, 0.579, 10.196], [5.403, 1.638, 12.518], [0.358, 5.767, 6.046], [0.389, 3.207, 9.974], [0.844, 9.014, 10.343], [5.62, 6.753, 7.508], [9.351, 6.058, 8.572], [2.143, 5.477, 10.475], [8.8, 4.806, 9.413], [4.083, 9.208, 6.031], [4.674, 5.321, 10.001], [1.26, 5.48, 11.85], [9.804, 0.37, 7.265], [9.671, 7.382, 9.403], [4.896, 7.964, 5.306], [0.142, 5.61, 7.667], [4.504, 1.344, 8.03], [7.895, 0.737, 12.232], [1.459, 2.412, 14.718], [0.369, 1.413, 7.969], [4.37, 0.25, 5.607], [5.062, 5.513, 11.583], [9.456, 5.36, 5.311], [1.459, 6.853, 12.686], [3.315, 7.041, 8.612], [1.944, 9.984, 11.01], [6.329, 0.485, 11.805], [8.207, 6.273, 7.458], [3.06, 4.377, 6.365], [7.349, 2.369, 7.054], [6.196, 7.474, 19.199], [9.866, 5.144, 24.638], [6.37, 7.951, 24.693], [8.084, 9.965, 20.578], [1.12, 9.102, 24.262], [9.868, 10.394, 24.639], [8.117, 3.851, 24.266], [8.937, 5.694, 18.95], [1.118, 7.632, 22.871], [1.116, 5.108, 22.68], [2.867, 5.144, 24.633], [9.937, 3.659, 20.824], [5.052, 9.55, 16.116], [2.868, 1.268, 23.163], [1.226, 6.236, 19.069], [8.12, 9.101, 24.266], [6.365, 2.701, 24.694], [6.367, 1.265, 23.168], [1.118, 3.852, 24.261], [8.116, 2.38, 22.88], [6.33, 3.686, 20.851], [2.869, 6.518, 23.163], [8.116, 4.75, 20.593], [4.626, 10.357, 22.681], [6.308, 8.946, 20.777], [2.869, 7.954, 24.689], [4.623, 5.108, 22.682], [4.618, 3.852, 24.264], [0.159, 3.754, 18.281], [2.796, 6.237, 21.04], [1.123, 10.193, 20.548], [8.119, 7.631, 22.877], [9.917, 9.012, 20.824], [8.061, 3.333, 19.129], [8.117, 5.105, 22.683], [7.826, 7.026, 15.871], [9.966, 7.541, 19.39], [3.057, 2.089, 19.126], [4.621, 7.632, 22.875], [9.866, 1.266, 23.166], [2.862, 8.904, 20.804], [7.729, 9.07, 16.716], [4.692, 0.878, 19.018], [6.5, 6.191, 20.796], [8.117, 10.356, 22.684], [6.364, 2.217, 19.321], [6.367, 5.142, 24.64], [9.856, 0.982, 21.06], [2.654, 3.682, 20.412], [10.1, 8.493, 14.407], [1.116, 10.357, 22.679], [9.713, 2.156, 19.392], [9.871, 7.953, 24.689], [4.637, 10.086, 20.573], [4.622, 9.102, 24.264], [1.116, 2.381, 22.872], [1.051, 4.901, 20.581], [4.685, 3.384, 19.023], [6.361, 0.975, 21.018], [9.91, 6.308, 21.074], [6.369, 6.515, 23.167], [4.619, 2.382, 22.874], [9.867, 6.517, 23.165], [6.368, 10.392, 24.642], [2.869, 10.394, 24.632], [6.929, 8.379, 14.497], [2.866, 2.704, 24.687], [4.413, 6.223, 19.171], [4.563, 4.757, 20.515], [2.903, 0.957, 20.975], [9.868, 2.703, 24.691], [1.162, 8.71, 19.065], [2.835, 7.528, 19.39], [8.122, 8.333, 19.212], [8.142, 0.809, 19.079], [8.406, 4.657, 16.507], [7.506, 3.417, 14.283], [6.605, 2.385, 17.156], [4.551, 7.036, 12.004], [2.505, 2.747, 17.305], [6.716, 9.641, 15.562], [7.267, 5.109, 13.709], [9.68, 6.918, 16.989], [7.838, 2.387, 15.854], [1.186, 8.456, 13.68], [9.634, 2.1, 16.511], [2.683, 10.323, 17.227], [6.659, 6.79, 17.394], [2.944, 7.642, 17.379], [3.349, 9.063, 16.516], [1.061, 1.217, 19.126], [0.571, 4.776, 16.065], [7.376, 0.742, 15.073], [9.715, 5.216, 17.355], [4.528, 8.677, 19.017], [6.625, 5.401, 12.035], [8.635, 5.96, 14.061], [0.914, 3.014, 16.442], [6.286, 5.79, 14.836], [2.5, 8.77, 14.97]]}, "structure_after_r2SCAN": {"cell_angstrom": [10.5, 10.5, 30.0], "elements": "Si Si Si O O O O O Si O O O O O O O O O Si O Si O O O Si O O O O O Si O Si O O Si Si O Si Si Si O O O Si O O O Si O O Si O Si Si O O O O O O O O Si O O O Si Si O Si Si Hf O O Hf Hf O Hf O O O O O O Hf O Hf O Hf Hf O O Hf Hf O O O O Hf O O Hf O O O O Hf Hf Hf O Hf O O O O O Hf O O O O O Hf O Hf Hf O Hf O O O Hf O Hf O O O O O Hf O O O Ta O O O O O O O V V O Ta Ta O O O O V O O O V O O O Ta O O", "tags": "1010001100100101101101001010101101011000111101100110110100011001010110001221222122211212222212121222111211211122111121211121212211112222212111211111111111111111111111111111", "positions_angstrom": [[4.834, 8.483, 11.301], [5.356, 6.507, 5.926], [5.464, 1.74, 9.266], [4.18, 5.397, 5.764], [1.628, 4.806, 5.693], [1.114, 8.47, 7.86], [4.535, 2.605, 10.279], [4.441, 4.213, 12.335], [8.049, 5.33, 6.137], [6.78, 2.412, 8.59], [0.045, 1.88, 12.706], [6.089, 2.103, 6.073], [2.906, 4.525, 7.989], [2.852, 2.065, 12.35], [0.042, 10.028, 6.061], [8.702, 3.129, 11.416], [1.526, 4.177, 12.821], [6.75, 5.894, 5.332], [3.26, 5.524, 9.254], [5.823, 9.473, 12.145], [1.043, 8.726, 6.267], [5.462, 8.146, 9.838], [2.514, 9.02, 5.708], [9.442, 9.755, 8.394], [0.533, 1.612, 9.584], [4.476, 9.098, 7.612], [3.427, 9.292, 11.064], [7.927, 3.803, 6.646], [1.408, 9.919, 12.581], [8.487, 1.21, 6.842], [9.683, 4.09, 10.561], [1.851, 0.839, 10.178], [0.017, 8.71, 9.017], [10.278, 5.324, 11.402], [3.513, 2.834, 6.052], [1.491, 2.584, 13.102], [9.213, 1.62, 11.766], [0.571, 7.324, 5.607], [4.574, 1.642, 6.425], [4.758, 7.742, 8.446], [4.307, 2.643, 11.895], [9.773, 0.957, 10.393], [6.098, 0.558, 10.175], [5.45, 1.635, 12.497], [0.358, 5.767, 6.046], [0.438, 3.192, 9.967], [0.848, 8.985, 10.346], [5.62, 6.753, 7.508], [9.351, 6.058, 8.572], [2.207, 5.446, 10.492], [8.832, 4.793, 9.412], [4.083, 9.208, 6.031], [4.73, 5.335, 9.995], [1.319, 5.452, 11.858], [9.804, 0.37, 7.265], [9.663, 7.385, 9.396], [4.896, 7.964, 5.306], [0.142, 5.61, 7.667], [4.504, 1.344, 8.03], [7.926, 0.721, 12.185], [1.651, 2.307, 14.673], [0.369, 1.413, 7.969], [4.37, 0.25, 5.607], [5.149, 5.504, 11.586], [9.456, 5.36, 5.311], [1.548, 6.826, 12.694], [3.315, 7.041, 8.612], [1.943, 9.942, 11.033], [6.356, 0.475, 11.779], [8.207, 6.273, 7.458], [3.06, 4.377, 6.365], [7.349, 2.369, 7.054], [6.747, 7.455, 19.049], [10.406, 5.088, 24.522], [6.91, 7.895, 24.577], [8.627, 9.922, 20.471], [1.66, 9.046, 24.146], [10.408, 10.338, 24.523], [8.657, 3.796, 24.151], [9.479, 5.657, 18.837], [1.658, 7.576, 22.756], [1.656, 5.052, 22.564], [3.407, 5.088, 24.517], [10.465, 3.61, 20.717], [5.462, 9.575, 15.864], [3.408, 1.213, 23.047], [1.767, 6.218, 18.943], [8.66, 9.045, 24.15], [6.905, 2.646, 24.578], [6.907, 1.209, 23.053], [1.658, 3.796, 24.145], [8.656, 2.325, 22.764], [6.858, 3.645, 20.767], [3.409, 6.462, 23.047], [8.65, 4.706, 20.491], [5.166, 10.302, 22.565], [6.849, 8.9, 20.646], [3.409, 7.898, 24.573], [5.163, 5.053, 22.566], [5.158, 3.796, 24.148], [0.704, 3.771, 18.235], [3.345, 6.21, 20.905], [1.66, 10.168, 20.427], [8.659, 7.575, 22.761], [10.474, 8.97, 20.725], [8.58, 3.304, 19.03], [8.657, 5.049, 22.567], [8.417, 7.225, 15.673], [10.515, 7.523, 19.289], [3.592, 2.078, 19.016], [5.161, 7.577, 22.759], [10.406, 1.21, 23.05], [3.4, 8.858, 20.7], [8.146, 9.201, 16.596], [5.21, 0.849, 18.907], [7.044, 6.146, 20.641], [8.657, 10.3, 22.568], [6.883, 2.186, 19.254], [6.907, 5.086, 24.524], [10.389, 0.932, 20.931], [3.181, 3.665, 20.295], [10.293, 8.334, 14.642], [1.656, 10.302, 22.563], [10.226, 2.116, 19.267], [10.411, 7.898, 24.574], [5.176, 10.043, 20.456], [5.162, 9.046, 24.148], [1.656, 2.325, 22.756], [1.568, 4.858, 20.451], [5.214, 3.365, 18.932], [6.888, 0.919, 20.915], [10.452, 6.264, 20.954], [6.909, 6.46, 23.051], [5.159, 2.327, 22.758], [10.407, 6.461, 23.049], [6.908, 10.336, 24.526], [3.409, 10.339, 24.516], [7.475, 8.56, 14.317], [3.406, 2.648, 24.571], [4.963, 6.196, 19.029], [5.105, 4.747, 20.396], [3.432, 0.917, 20.846], [10.408, 2.648, 24.575], [1.712, 8.702, 18.943], [3.386, 7.502, 19.276], [8.686, 8.321, 19.1], [8.652, 0.775, 18.984], [8.957, 4.596, 16.422], [7.777, 3.539, 14.304], [7.059, 2.387, 17.098], [4.621, 7.02, 12.013], [3.049, 2.698, 17.169], [7.162, 9.78, 15.415], [7.516, 5.199, 13.681], [10.21, 6.925, 16.888], [8.309, 2.503, 15.845], [1.312, 8.397, 13.726], [10.071, 2.096, 16.59], [3.127, 10.285, 17.038], [7.305, 6.869, 17.243], [3.513, 7.648, 17.234], [3.779, 9.042, 16.298], [1.587, 1.2, 18.994], [1.108, 4.743, 16.001], [7.866, 0.868, 14.975], [10.246, 5.235, 17.25], [5.067, 8.648, 18.901], [6.711, 5.399, 12.04], [8.955, 6.009, 13.915], [1.391, 2.978, 16.446], [6.656, 5.986, 14.817], [2.777, 8.681, 14.817]]}, "run_times": ["melt and quench of 2 cells with the learned potential PET-MAD, 64 runs (172 atoms): 1,992 to 7,139 s each on 4 vCPUs (AMD EPYC, Intel Xeon).", "r²SCAN relaxation, 128 runs (172 atoms): 123 to 1,000 s each on 16 vCPUs (AMD EPYC, Intel Xeon).", "HSE06 single point, 4 runs (172 atoms): 624 to 1,039 s each on 16 vCPUs (AMD EPYC, Intel Xeon)."]}